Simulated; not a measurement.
{"formula": "Sc3Pd4Ga", "space_group": "P4/mmm", "property": "Bader charges", "method": {"name": "r²SCAN, with Bader's analysis of the density", "program": "our DFT code", "known_error": "In our tests on over 100 crystals, our DFT code's and VASP's mean charges of an element differed by 0.01 e in the median, and by about 0.3 e at most, in perchlorates, where our DFT code's match a calculation with all the electrons."}, "notes": ["A Bader charge is not an oxidation state: in a salt it's usually smaller, and in an alloy it also counts how the atoms share the space.", "Our own script averages the atoms' charges, and gives any maximum of the density on a bond between two like atoms of a non-metal or metalloid to those atoms.", "Electrons between the atoms, as in an electride, count as an atom's unless the density has a maximum there."], "values": {"mean_charges_e": {"Sc": 1.61, "Pd": -1.26, "Ga": 0.2}, "mean_basin_volumes_Å3": {"Sc": 10.5, "Pd": 22.2, "Ga": 15.3}}, "structure": {"cell": {"a": 4.575, "c": 6.47}, "sites": [["Sc", "1a", 0, 0, 0], ["Sc", "1b", 0, 0, 0.5], ["Sc", "1c", 0.5, 0.5, 0], ["Pd", "4i", 0, 0.5, 0.2546], ["Ga", "1d", 0.5, 0.5, 0.5]], "relaxed_in": "r²SCAN", "starting_structure": "a calculated one from the Alexandria database"}, "ground_state": {"method": "r²SCAN", "program": "our DFT code", "energy_above_hull_meV_per_atom": 50, "magnetic_order": "none"}, "run_times": {"this_property": ["Our DFT code, r²SCAN single point with Bader charges (8 atoms, 640 k-points): 18 s on 4 vCPUs (AMD EPYC)."]}}